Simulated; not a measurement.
{"material": "amorphous Tb₀.₇Zr₀.₃O₁.₆₅ on GaAs", "family": "amorphous insulators on silicon, germanium and other cubic channels", "design": {"channel": "GaAs", "host": "Tb", "guest": "Zr", "share": 0.3, "nitrogen": 0}, "what": "one periodic stack of amorphous Tb₀.₇Zr₀.₃O₁.₆₅ and GaAs(001), with two interfaces", "formula": "Ga48Tb32Zr14As40O88", "method": "A stack is periodic, with two abrupt interfaces on GaAs(001), and has no native oxide, interlayer, hydrogen or fixed charge. Both of the channel's faces end in Ga. The insulator has just enough extra anions to take the electrons of the faces' cut bonds. The insulator was melted and quenched between the faces by the learned potential PET-MAD, with every mass set to 25 u, under restraints that keep the channel whole, its back bonds free of anions, the anions apart and the film unpolarised. Then r²SCAN relaxed it for up to about eight steps at one k-point, with the channel's inner planes held, and lined up the two sides by the potentials at their atoms. The insulator's edges are medians over 6 cells of the glass alone, which PET-MAD quenched and r²SCAN relaxed. They are from PBE0 with 1/ε∞ of exact exchange, in one snapshot of PET-MAD's zero-point and 300 K vibrations. The channel's edges are HSE06's at r²SCAN's lattice, with the valence edge raised as spin–orbit coupling raises r²SCAN's. The code is our DFT code, but for the channel's lattice and spin–orbit shift and the glass's ε∞, which are VASP's.", "check_against_measurements": {"summary": "This method failed its check, against internal photoemission from one group on 12 channels and photoemission from seven groups on silicon. Between channels, a change in the insulator's conduction edge over the channel's valence edge was 0.68 eV off (root mean square), where 0.5 was allowed and predicting no change gives 0.70. A change of insulator was 0.69 eV off for electrons, against 0.64, and 0.87 for holes, against 0.92. Without silica, both were about twice as far off as predicting no change. Against internal photoemission, the conduction edges of insulators other than silica lay 0.5 eV too low on silicon, on average, and 0.5 eV too high on germanium. Barriers for holes were 0.7 eV too high on average, and Al₂O₃'s and HfO₂'s on silicon 0.9 to 2.3 eV too high. Nine of the alloy channels weren't compared, SiGe among them. The channel's gap, which the barrier for electrons subtracts, is unchecked, as are the density, the permittivity and the bonds.", "properties": {}}, "known_limit": "Where our DFT code holds a lanthanide's 4f shell in the core, it uses pslibrary's PAW files with an added f projector. That projector was set by agreement with VASP, so a repeat in VASP isn't wholly independent.", "caveats": ["The potential feels no long-range field, and it sets where the ions near the interface end up, and so the interface's dipole. Melting eight pairs again in r²SCAN moved their mean barriers by up to 0.7 eV, and the standard errors leave that out.", "A stack has a gap if r²SCAN gives it over 0.3 eV at its one k-point. The others are averaged in, and the mean is unsound if they are the majority.", "The learned potential treated Tb as Y. DFT has Tb with its 4f shell in the core, so the edges leave out any 4f levels.", "By our own rule, a cell is partly crystallised if its cations' strongest Bragg peak is over half a perfect crystal's. Glassy ones have 0.15 to 0.4 of it, and some lie between.", "The hybrid's gaps of these glasses can miss those of real films by about 2 eV either way. Silica's is 9.9 eV against a measured 8.9 (Afanas'ev and Stesmans, 2000)."], "this_stack": {"electron_barrier_ev": 1.979, "hole_barrier_ev": 2.499, "r2scan_gap_at_one_k_point_ev": 1.814}, "mean_of_all_stacks": {"electron_barrier_ev": 1.912, "hole_barrier_ev": 2.565, "percent_with_a_gap": 100.0}, "partly_crystallised": false, "strongest_bragg_peak_of_the_cations": 0.23, "mean_atom_of_the_channel_faces": {"bonds_to_insulator_anions": 2.0, "bonds_to_insulator_cations": 0.062, "bonds_along_the_face": 0.0, "share_with_under_four_bonds": 0.0}, "largest_force_left_ev_angstrom": 0.236, "quench_ps": 13.8, "structure_from_learned_potential": {"lattice_angstrom": [[11.336, 0.0, 0.0], [0.0, 11.336, 0.0], [0.0, 0.0, 31.435]], "sites_fractional": [["Ga", 0.982, 0.9828, 0.4501], ["Ga", 0.2609, 0.3026, 0.456], ["Ga", 0.0225, 0.5241, 0.4508], ["Ga", 0.2442, 0.7089, 0.4581], ["Ga", 0.5033, 0.0202, 0.457], ["Ga", 0.713, 0.2133, 0.4522], ["Ga", 0.4878, 0.4867, 0.448], ["Ga", 0.7797, 0.7621, 0.4459], ["As", 0.1246, 0.383, 0.4049], ["As", 0.3689, 0.1373, 0.4117], ["As", 0.1366, 0.8713, 0.4119], ["As", 0.3771, 0.6251, 0.4045], ["As", 0.6262, 0.3692, 0.4066], ["As", 0.8688, 0.1226, 0.4069], ["As", 0.6201, 0.8766, 0.4109], ["As", 0.8842, 0.6245, 0.4017], ["Ga", 0.998, 0.2501, 0.3617], ["Ga", 0.2514, 0.0025, 0.3639], ["Ga", 0.0094, 0.756, 0.3609], ["Ga", 0.2516, 0.5019, 0.3595], ["Ga", 0.4961, 0.2481, 0.3613], ["Ga", 0.7451, 0.9965, 0.3616], ["Ga", 0.5018, 0.7545, 0.3616], ["Ga", 0.7515, 0.4994, 0.3601], ["As", 0.125, 0.125, 0.3156], ["As", 0.375, 0.375, 0.3156], ["As", 0.125, 0.625, 0.3156], ["As", 0.375, 0.875, 0.3156], ["As", 0.625, 0.125, 0.3156], ["As", 0.875, 0.375, 0.3156], ["As", 0.625, 0.625, 0.3156], ["As", 0.875, 0.875, 0.3156], ["Ga", 0.0, 0.0, 0.2705], ["Ga", 0.25, 0.25, 0.2705], ["Ga", 0.0, 0.5, 0.2705], ["Ga", 0.25, 0.75, 0.2705], ["Ga", 0.5, 0.0, 0.2705], ["Ga", 0.75, 0.25, 0.2705], ["Ga", 0.5, 0.5, 0.2705], ["Ga", 0.75, 0.75, 0.2705], ["As", 0.125, 0.375, 0.2254], ["As", 0.375, 0.125, 0.2254], ["As", 0.125, 0.875, 0.2254], ["As", 0.375, 0.625, 0.2254], ["As", 0.625, 0.375, 0.2254], ["As", 0.875, 0.125, 0.2254], ["As", 0.625, 0.875, 0.2254], ["As", 0.875, 0.625, 0.2254], ["Ga", 0.0, 0.25, 0.1803], ["Ga", 0.25, 0.0, 0.1803], ["Ga", 0.0, 0.75, 0.1803], ["Ga", 0.25, 0.5, 0.1803], ["Ga", 0.5, 0.25, 0.1803], ["Ga", 0.75, 0.0, 0.1803], ["Ga", 0.5, 0.75, 0.1803], ["Ga", 0.75, 0.5, 0.1803], ["As", 0.125, 0.125, 0.1352], ["As", 0.375, 0.375, 0.1352], ["As", 0.125, 0.625, 0.1352], ["As", 0.375, 0.875, 0.1352], ["As", 0.625, 0.125, 0.1352], ["As", 0.875, 0.375, 0.1352], ["As", 0.625, 0.625, 0.1352], ["As", 0.875, 0.875, 0.1352], ["Ga", 0.9987, 0.0021, 0.0915], ["Ga", 0.2493, 0.2509, 0.0905], ["Ga", 0.004, 0.4969, 0.0889], ["Ga", 0.2543, 0.7449, 0.0898], ["Ga", 0.5046, 0.9955, 0.0881], ["Ga", 0.7527, 0.2503, 0.0883], ["Ga", 0.5046, 0.497, 0.0883], ["Ga", 0.7431, 0.7577, 0.0879], ["As", 0.1363, 0.378, 0.0417], ["As", 0.3688, 0.1176, 0.0469], ["As", 0.1245, 0.8752, 0.0487], ["As", 0.3828, 0.6248, 0.0425], ["As", 0.6309, 0.3719, 0.0391], ["As", 0.8882, 0.1307, 0.0436], ["As", 0.6248, 0.8807, 0.0353], ["As", 0.8747, 0.63, 0.0449], ["Ga", 0.0404, 0.2281, 0.9963], ["Ga", 0.2331, 0.0032, 0.0016], ["Ga", 0.982, 0.7792, 0.004], ["Ga", 0.2844, 0.4844, 0.9951], ["Ga", 0.474, 0.2514, 0.002], ["Ga", 0.7776, 0.005, 0.9952], ["Ga", 0.509, 0.7294, 0.9904], ["Ga", 0.7372, 0.5369, 0.9963], ["Zr", 0.1439, 0.878, 0.7033], ["O", 0.1922, 0.2508, 0.5053], ["O", 0.593, 0.8718, 0.8744], ["O", 0.6035, 0.3923, 0.9234], ["Tb", 0.3947, 0.5242, 0.5389], ["Tb", 0.1967, 0.3958, 0.8628], ["Tb", 0.3897, 0.0622, 0.7259], ["O", 0.7025, 0.6739, 0.7331], ["O", 0.0331, 0.2953, 0.836], ["Tb", 0.8173, 0.3654, 0.6235], ["O", 0.9518, 0.4368, 0.4941], ["O", 0.7908, 0.706, 0.6407], ["O", 0.9916, 0.4876, 0.6328], ["O", 0.4107, 0.3542, 0.5721], ["O", 0.2064, 0.4994, 0.5587], ["O", 0.1127, 0.6333, 0.4797], ["O", 0.079, 0.0136, 0.6566], ["Tb", 0.1967, 0.0545, 0.906], ["Tb", 0.6597, 0.1693, 0.5581], ["Tb", 0.105, 0.1934, 0.7759], ["O", 0.2654, 0.4778, 0.7281], ["O", 0.4658, 0.7239, 0.706], ["O", 0.2602, 0.3436, 0.639], ["O", 0.8767, 0.876, 0.4727], ["O", 0.1277, 0.8674, 0.8827], ["O", 0.8157, 0.2965, 0.8757], ["O", 0.2736, 0.3122, 0.8049], ["O", 0.2543, 0.2069, 0.73], ["O", 0.404, 0.9084, 0.6024], ["Tb", 0.7502, 0.8914, 0.833], ["O", 0.473, 0.2352, 0.6902], ["O", 0.0456, 0.3084, 0.5738], ["O", 0.0112, 0.5976, 0.71], ["O", 0.0348, 0.0676, 0.496], ["Zr", 0.4479, 0.3161, 0.9105], ["O", 0.2243, 0.7787, 0.7484], ["O", 0.8214, 0.4942, 0.9482], ["O", 0.7647, 0.2812, 0.5021], ["O", 0.8895, 0.8941, 0.9752], ["O", 0.179, 0.9093, 0.5548], ["Tb", 0.6446, 0.6089, 0.6712], ["O", 0.0409, 0.7274, 0.9507], ["O", 0.7827, 0.8624, 0.7622], ["O", 0.4949, 0.5003, 0.6516], ["O", 0.4145, 0.968, 0.5024], ["Tb", 0.1966, 0.7227, 0.5648], ["O", 0.3814, 0.3663, 0.9735], ["O", 0.7432, 0.0748, 0.8533], ["O", 0.9744, 0.3149, 0.9536], ["O", 0.7903, 0.9806, 0.6701], ["Zr", 0.7133, 0.8694, 0.6194], ["O", 0.3915, 0.4676, 0.8832], ["O", 0.1795, 0.0822, 0.8319], ["O", 0.843, 0.186, 0.5745], ["Tb", 0.7742, 0.3013, 0.9419], ["O", 0.385, 0.6788, 0.5878], ["O", 0.519, 0.2047, 0.8614], ["O", 0.859, 0.5603, 0.7877], ["O", 0.9707, 0.8244, 0.7011], ["O", 0.3099, 0.9343, 0.6802], ["Tb", 0.9594, 0.2376, 0.518], ["O", 0.8469, 0.2185, 0.6679], ["O", 0.4793, 0.4772, 0.7659], ["Zr", 0.9701, 0.8709, 0.9141], ["O", 0.9897, 0.052, 0.8985], ["Zr", 0.8223, 0.3165, 0.7281], ["Tb", 0.9768, 0.6882, 0.6457], ["Tb", 0.9185, 0.0689, 0.6261], ["O", 0.7528, 0.4353, 0.6874], ["Tb", 0.2521, 0.7424, 0.9195], ["O", 0.0389, 0.508, 0.8812], ["O", 0.3535, 0.9803, 0.7912], ["O", 0.5896, 0.9553, 0.7935], ["Tb", 0.362, 0.6407, 0.7553], ["Zr", 0.9106, 0.6969, 0.7515], ["O", 0.6141, 0.1152, 0.4836], ["Zr", 0.453, 0.8699, 0.8334], ["Zr", 0.3954, 0.7779, 0.6456], ["O", 0.8781, 0.9054, 0.5936], ["O", 0.6877, 0.5594, 0.8531], ["O", 0.6247, 0.2807, 0.6161], ["Zr", 0.3686, 0.3403, 0.7484], ["O", 0.6739, 0.8297, 0.5559], ["O", 0.2114, 0.5503, 0.9489], ["O", 0.2609, 0.9176, 0.9529], ["Tb", 0.6496, 0.1801, 0.8013], ["Tb", 0.008, 0.5008, 0.5605], ["O", 0.2837, 0.2359, 0.8881], ["O", 0.571, 0.7656, 0.635], ["Tb", 0.0166, 0.5161, 0.9478], ["Tb", 0.8706, 0.47, 0.8485], ["Tb", 0.5856, 0.0539, 0.9043], ["O", 0.8082, 0.475, 0.5671], ["O", 0.9981, 0.7889, 0.7926], ["Tb", 0.2315, 0.9913, 0.6156], ["O", 0.3319, 0.7144, 0.5082], ["Tb", 0.8637, 0.7972, 0.5371], ["Tb", 0.2291, 0.0521, 0.5132], ["O", 0.4961, 0.172, 0.9507], ["O", 0.7373, 0.1549, 0.7373], ["Zr", 0.4543, 0.3451, 0.6367], ["O", 0.8577, 0.8027, 0.8786], ["O", 0.5191, 0.733, 0.7904], ["O", 0.4644, 0.1927, 0.7779], ["O", 0.7338, 0.0981, 0.9498], ["Tb", 0.1629, 0.8807, 0.8092], ["O", 0.732, 0.3538, 0.7843], ["O", 0.3137, 0.7637, 0.8447], ["O", 0.6416, 0.0367, 0.6068], ["Tb", 0.7473, 0.483, 0.5046], ["Tb", 0.562, 0.5755, 0.9049], ["Zr", 0.9205, 0.1628, 0.8552], ["O", 0.3621, 0.4158, 0.4759], ["Tb", 0.4788, 0.8272, 0.5466], ["Tb", 0.8909, 0.996, 0.7329], ["O", 0.6262, 0.628, 0.9709], ["Tb", 0.107, 0.4353, 0.6893], ["O", 0.0984, 0.9985, 0.7475], ["O", 0.0041, 0.6901, 0.5716], ["O", 0.3921, 0.01, 0.8742], ["Zr", 0.2257, 0.3147, 0.5766], ["Zr", 0.6039, 0.836, 0.7432], ["O", 0.1441, 0.1194, 0.9731], ["O", 0.5554, 0.9722, 0.7051], ["Tb", 0.6537, 0.5437, 0.786], ["O", 0.2595, 0.138, 0.5747], ["O", 0.9999, 0.3202, 0.732], ["O", 0.7809, 0.6678, 0.4938], ["O", 0.5577, 0.5308, 0.4992], ["O", 0.4372, 0.7202, 0.9375], ["O", 0.9226, 0.1073, 0.7944], ["Tb", 0.6494, 0.1248, 0.6718], ["O", 0.19, 0.768, 0.6393], ["Zr", 0.3558, 0.1437, 0.8298]]}, "structure_after_r2scan": {"lattice_angstrom": [[11.336, 0.0, 0.0], [0.0, 11.336, 0.0], [0.0, 0.0, 31.435]], "sites_fractional": [["Ga", 0.9801, 0.9751, 0.4569], ["Ga", 0.2552, 0.3071, 0.4563], ["Ga", 0.0186, 0.5237, 0.4477], ["Ga", 0.2382, 0.7061, 0.4593], ["Ga", 0.5051, 0.0298, 0.4551], ["Ga", 0.7184, 0.2138, 0.4518], ["Ga", 0.4892, 0.4808, 0.4467], ["Ga", 0.7802, 0.7689, 0.4499], ["As", 0.1229, 0.3832, 0.4032], ["As", 0.3662, 0.1409, 0.4106], ["As", 0.1326, 0.8687, 0.414], ["As", 0.3761, 0.6245, 0.4056], ["As", 0.6289, 0.3668, 0.4053], ["As", 0.8731, 0.1167, 0.409], ["As", 0.6208, 0.8785, 0.4119], ["As", 0.8789, 0.6308, 0.4026], ["Ga", 0.9964, 0.2468, 0.362], ["Ga", 0.2496, 0.0009, 0.3648], ["Ga", 0.0085, 0.7561, 0.3612], ["Ga", 0.2528, 0.5027, 0.3594], ["Ga", 0.4959, 0.2479, 0.3607], ["Ga", 0.746, 0.9962, 0.3623], ["Ga", 0.5017, 0.7542, 0.3624], ["Ga", 0.7517, 0.5008, 0.3604], ["As", 0.125, 0.125, 0.3156], ["As", 0.375, 0.375, 0.3156], ["As", 0.125, 0.625, 0.3156], ["As", 0.375, 0.875, 0.3156], ["As", 0.625, 0.125, 0.3156], ["As", 0.875, 0.375, 0.3156], ["As", 0.625, 0.625, 0.3156], ["As", 0.875, 0.875, 0.3156], ["Ga", 0.0, 0.0, 0.2705], ["Ga", 0.25, 0.25, 0.2705], ["Ga", 0.0, 0.5, 0.2705], ["Ga", 0.25, 0.75, 0.2705], ["Ga", 0.5, 0.0, 0.2705], ["Ga", 0.75, 0.25, 0.2705], ["Ga", 0.5, 0.5, 0.2705], ["Ga", 0.75, 0.75, 0.2705], ["As", 0.125, 0.375, 0.2254], ["As", 0.375, 0.125, 0.2254], ["As", 0.125, 0.875, 0.2254], ["As", 0.375, 0.625, 0.2254], ["As", 0.625, 0.375, 0.2254], ["As", 0.875, 0.125, 0.2254], ["As", 0.625, 0.875, 0.2254], ["As", 0.875, 0.625, 0.2254], ["Ga", 0.0, 0.25, 0.1803], ["Ga", 0.25, 0.0, 0.1803], ["Ga", 0.0, 0.75, 0.1803], ["Ga", 0.25, 0.5, 0.1803], ["Ga", 0.5, 0.25, 0.1803], ["Ga", 0.75, 0.0, 0.1803], ["Ga", 0.5, 0.75, 0.1803], ["Ga", 0.75, 0.5, 0.1803], ["As", 0.125, 0.125, 0.1352], ["As", 0.375, 0.375, 0.1352], ["As", 0.125, 0.625, 0.1352], ["As", 0.375, 0.875, 0.1352], ["As", 0.625, 0.125, 0.1352], ["As", 0.875, 0.375, 0.1352], ["As", 0.625, 0.625, 0.1352], ["As", 0.875, 0.875, 0.1352], ["Ga", 0.9973, 0.0028, 0.0914], ["Ga", 0.2492, 0.2497, 0.0906], ["Ga", 0.0025, 0.4974, 0.0888], ["Ga", 0.2538, 0.7447, 0.0901], ["Ga", 0.5051, 0.994, 0.0881], ["Ga", 0.7522, 0.2502, 0.0881], ["Ga", 0.5036, 0.4969, 0.0885], ["Ga", 0.743, 0.7569, 0.0877], ["As", 0.1318, 0.374, 0.0424], ["As", 0.366, 0.1132, 0.0475], ["As", 0.1201, 0.8714, 0.0494], ["As", 0.3796, 0.6229, 0.0429], ["As", 0.6258, 0.3688, 0.04], ["As", 0.8854, 0.1298, 0.043], ["As", 0.6234, 0.8778, 0.0351], ["As", 0.8716, 0.6269, 0.0448], ["Ga", 0.0363, 0.2262, 0.9951], ["Ga", 0.2274, 0.0006, 0.0027], ["Ga", 0.9775, 0.7769, 0.0038], ["Ga", 0.2801, 0.4782, 0.9969], ["Ga", 0.4722, 0.2449, 0.0024], ["Ga", 0.7754, 0.0019, 0.9946], ["Ga", 0.5059, 0.7245, 0.9902], ["Ga", 0.7301, 0.5287, 0.9976], ["Zr", 0.1478, 0.8846, 0.7028], ["O", 0.184, 0.2602, 0.5057], ["O", 0.5857, 0.8704, 0.869], ["O", 0.5989, 0.388, 0.9255], ["Tb", 0.4004, 0.532, 0.5374], ["Tb", 0.1923, 0.392, 0.8634], ["Tb", 0.4112, 0.0595, 0.7318], ["O", 0.7127, 0.6645, 0.7265], ["O", 0.0276, 0.2993, 0.8364], ["Tb", 0.8575, 0.3638, 0.6199], ["O", 0.9518, 0.4359, 0.4916], ["O", 0.7999, 0.7187, 0.6249], ["O", 0.0066, 0.5014, 0.6309], ["O", 0.4116, 0.3675, 0.575], ["O", 0.2126, 0.511, 0.5605], ["O", 0.1106, 0.6228, 0.4805], ["O", 0.0934, 0.9968, 0.6475], ["Tb", 0.1944, 0.0492, 0.906], ["Tb", 0.6652, 0.1868, 0.5584], ["Tb", 0.112, 0.1969, 0.7733], ["O", 0.2642, 0.4824, 0.7344], ["O", 0.4319, 0.7386, 0.7146], ["O", 0.2671, 0.3649, 0.6427], ["O", 0.8737, 0.8736, 0.4811], ["O", 0.1281, 0.8574, 0.8822], ["O", 0.8042, 0.2823, 0.8708], ["O", 0.2709, 0.309, 0.8059], ["O", 0.2693, 0.2032, 0.7301], ["O", 0.4387, 0.903, 0.6135], ["Tb", 0.7442, 0.8765, 0.827], ["O", 0.482, 0.267, 0.6924], ["O", 0.0443, 0.3273, 0.5752], ["O", 0.997, 0.6041, 0.7105], ["O", 0.0424, 0.0624, 0.5008], ["Zr", 0.4432, 0.311, 0.9124], ["O", 0.1964, 0.7757, 0.75], ["O", 0.8163, 0.4843, 0.951], ["O", 0.7734, 0.2797, 0.5017], ["O", 0.888, 0.8922, 0.975], ["O", 0.242, 0.913, 0.5599], ["Tb", 0.6836, 0.5997, 0.662], ["O", 0.0375, 0.7247, 0.951], ["O", 0.7648, 0.8627, 0.7551], ["O", 0.5024, 0.5319, 0.6514], ["O", 0.4119, 0.9838, 0.4996], ["Tb", 0.2055, 0.7272, 0.5706], ["O", 0.3772, 0.3604, 0.9755], ["O", 0.7414, 0.0632, 0.8469], ["O", 0.9738, 0.3092, 0.9507], ["O", 0.7904, 0.9886, 0.6685], ["Zr", 0.6844, 0.8951, 0.6225], ["O", 0.3874, 0.4629, 0.8853], ["O", 0.1645, 0.0867, 0.8336], ["O", 0.8509, 0.1968, 0.5761], ["Tb", 0.7711, 0.2935, 0.9387], ["O", 0.3969, 0.6836, 0.589], ["O", 0.5171, 0.2032, 0.8633], ["O", 0.8585, 0.5973, 0.7938], ["O", 0.9704, 0.8325, 0.6991], ["O", 0.3144, 0.9401, 0.686], ["Tb", 0.9685, 0.2409, 0.5181], ["O", 0.8637, 0.2151, 0.669], ["O", 0.4788, 0.4771, 0.7708], ["Zr", 0.9651, 0.8681, 0.9128], ["O", 0.9868, 0.0454, 0.8975], ["Zr", 0.8365, 0.3179, 0.7271], ["Tb", 0.9828, 0.6953, 0.6453], ["Tb", 0.9246, 0.0643, 0.625], ["O", 0.7764, 0.4315, 0.6837], ["Tb", 0.2429, 0.7365, 0.924], ["O", 0.0344, 0.5081, 0.8809], ["O", 0.3348, 0.9911, 0.792], ["O", 0.5592, 0.951, 0.7821], ["Tb", 0.3489, 0.646, 0.7662], ["Zr", 0.8997, 0.7135, 0.7498], ["O", 0.6136, 0.1234, 0.4831], ["Zr", 0.4505, 0.8718, 0.8268], ["Zr", 0.4038, 0.763, 0.6503], ["O", 0.8401, 0.9341, 0.5874], ["O", 0.6857, 0.5454, 0.8537], ["O", 0.6313, 0.302, 0.6165], ["Zr", 0.3749, 0.3434, 0.7486], ["O", 0.6416, 0.8231, 0.5635], ["O", 0.2061, 0.5477, 0.9518], ["O", 0.2556, 0.9114, 0.955], ["Tb", 0.659, 0.2044, 0.8047], ["Tb", 0.0175, 0.518, 0.5532], ["O", 0.2802, 0.2319, 0.8895], ["O", 0.5926, 0.7752, 0.6613], ["Tb", 0.0099, 0.5133, 0.9472], ["Tb", 0.8694, 0.4624, 0.8435], ["Tb", 0.5836, 0.0469, 0.9016], ["O", 0.8167, 0.4881, 0.5669], ["O", 0.9611, 0.8397, 0.7908], ["Tb", 0.2686, 0.0076, 0.6206], ["O", 0.3278, 0.7133, 0.5089], ["Tb", 0.8336, 0.7779, 0.5492], ["Tb", 0.2358, 0.0659, 0.5159], ["O", 0.4927, 0.1654, 0.9513], ["O", 0.7323, 0.1704, 0.7382], ["Zr", 0.4664, 0.3707, 0.6382], ["O", 0.8469, 0.8059, 0.879], ["O", 0.5411, 0.7282, 0.7899], ["O", 0.4704, 0.2008, 0.7813], ["O", 0.7309, 0.0922, 0.9487], ["Tb", 0.1507, 0.8876, 0.808], ["O", 0.7565, 0.372, 0.7841], ["O", 0.3148, 0.7551, 0.8291], ["O", 0.629, 0.0603, 0.6069], ["Tb", 0.7502, 0.4808, 0.5037], ["Tb", 0.5586, 0.5701, 0.9046], ["Zr", 0.9246, 0.1575, 0.8518], ["O", 0.3637, 0.4128, 0.4757], ["Tb", 0.4567, 0.8437, 0.5468], ["Tb", 0.8878, 0.9977, 0.7342], ["O", 0.6223, 0.6227, 0.9718], ["Tb", 0.1133, 0.4542, 0.692], ["O", 0.0945, 0.009, 0.7443], ["O", 0.0119, 0.7059, 0.5723], ["O", 0.3867, 0.0056, 0.8729], ["Zr", 0.2277, 0.3327, 0.5823], ["Zr", 0.5959, 0.8256, 0.7315], ["O", 0.1405, 0.1159, 0.9738], ["O", 0.5659, 0.9862, 0.698], ["Tb", 0.6516, 0.5561, 0.7853], ["O", 0.2609, 0.1563, 0.5778], ["O", 0.0126, 0.33, 0.7317], ["O", 0.7713, 0.6675, 0.495], ["O", 0.561, 0.5232, 0.4974], ["O", 0.4326, 0.717, 0.9376], ["O", 0.921, 0.1267, 0.7897], ["Tb", 0.6552, 0.1475, 0.6718], ["O", 0.2072, 0.7574, 0.6431], ["Zr", 0.3523, 0.146, 0.8306]]}, "definitions": "The barrier for holes is the channel's valence edge less the insulator's, and that for electrons is the insulator's conduction edge less the channel's. By our own rule, the glass's valence edge passes over one filled level for every 20 anions, which in oxides usually puts it 0.2 to 0.7 eV under the highest, and with nitrogen can put it further. Its conduction edge passes over up to as many empty levels that are spread over fewer than ten atoms.", "run_times": ["r²SCAN and HSE06 on the channel's crystal in our DFT code (8 atoms): 46 s on 16 vCPUs (Intel Xeon).", "melt, quench and vibrations of the glass with PET-MAD, 6 runs (98 atoms): 1,712 to 2,643 s each on 4 vCPUs (AMD EPYC).", "r²SCAN relaxation of the glass in our DFT code, 6 runs (98 atoms): 150 to 511 s each on 16 vCPUs (AMD EPYC, Intel Xeon).", "levels of the glass in our DFT code, once with HSE06 and twice with dielectric-dependent PBE0, 6 runs (98 atoms): 192 to 451 s each on 16 vCPUs (AMD EPYC, Intel Xeon).", "melt and quench of the insulator on the channel with PET-MAD, 10 runs (222 atoms): 500 to 1,130 s each on 16 vCPUs (AMD EPYC, Intel Xeon).", "r²SCAN relaxation of the stack in our DFT code, 10 runs (222 atoms): 287 to 617 s each on 16 vCPUs (AMD EPYC, Intel Xeon)."]}